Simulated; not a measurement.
{"series": "Ru(C2H5)* → Ru* + C2H5*, on the clean faces of conductors", "what_changes": "the face", "about": "These values are gathered from the members' own records, and the series may have further members that aren't given here. A pair of members is compared in the methods that have both. The methods disagree on it if two put it in opposite orders, each by more than any stated margin, and it's otherwise too close to tell if one is within that margin. Signs are counted likewise. A percentage is null where the mean size is within the margin. Agreement between methods doesn't show that they're right.", "quantities": [{"quantity": "the reaction's energy, in eV", "methods_and_checks": ["Plane-wave PAW DFT. rev-vdW-DF2 made the structures and vibrations, from starts that learned potentials proposed, and r²SCAN+rVV10, optB88-vdW and RPBE are single points on those structures. optB88-vdW is close kin to rev-vdW-DF2, so their agreement shows little, and RPBE has no dispersion, so it binds large fragments too weakly. A star marks what is adsorbed. Each fragment is alone in its cell on a clean face, where a film that grows is crowded and rough. Energies are electronic, with no zero-point energy unless they say so. Against 9 binding energies of H, O and small molecules on Ru, Rh and Ir, derived from measurements, the mean absolute error was 0.33 eV (29% of the mean size) in rev-vdW-DF2, 0.49 (43%) in r²SCAN+rVV10, 0.33 (29%) in optB88-vdW and 0.29 (25%) in RPBE. In rev-vdW-DF2, all of them were too strong. RPBE's error is mostly that of NH₃ and two alkanes, which it binds too weakly or not at all. In rev-vdW-DF2, 7 differences between them of over 0.2 eV (0.61 on average) were 25% off, and 100% had the right sign. So rev-vdW-DF2 missed our pass mark (0.2 eV and 25%, with differences under 50% off and 85% right in sign). Trends between faces are barely tested. No measured case had a halogen, a precursor or a large ligand, or was on Mo or a compound. In all 26 whole reactions that were checked against tabulated enthalpies (of metal halides, carbonyls and RuO₄), all four methods put the way from the gaseous precursor to the film too far uphill, by a mean 1.6 to 1.9 eV a molecule (47% to 57% of the mean size). Their spread doesn't show this error, and how it's shared among the steps is unknown."], "members": [{"member": "Ru(0001)", "rev-vdW-DF2": 0.07, "r²SCAN+rVV10": 0.07, "optB88-vdW": 0.13, "RPBE": 0.41}, {"member": "Ru(10-11)", "rev-vdW-DF2": 0.06, "r²SCAN+rVV10": 0.03, "optB88-vdW": 0.16, "RPBE": 0.46}, {"member": "Ru(10-15)", "rev-vdW-DF2": 0.09, "r²SCAN+rVV10": 0.13, "optB88-vdW": 0.04, "RPBE": 0.05}], "agreement": {"margin": 0.05, "all methods but RPBE": {"on_each_member's_sign": {"agree": 1, "disagree": 0, "too_close_to_tell": 2}, "on_each_pair's_order": {"agree": 0, "disagree": 2, "too_close_to_tell": 1}}, "all methods": {"on_each_member's_sign": {"agree": 1, "disagree": 0, "too_close_to_tell": 2}, "on_each_pair's_order": {"agree": 0, "disagree": 2, "too_close_to_tell": 1}}, "r²SCAN+rVV10 against rev-vdW-DF2": {"on_each_member's_sign": {"agree": 2, "disagree": 0, "too_close_to_tell": 1}, "on_each_pair's_order": {"agree": 0, "disagree": 0, "too_close_to_tell": 3}, "mean_difference": 0.00333, "mean_absolute_difference_as_percent_of_the_mean_size": 31.8, "mean_absolute_difference_in_changes_between_members_as_percent_of_their_mean_size": null}, "optB88-vdW against rev-vdW-DF2": {"on_each_member's_sign": {"agree": 2, "disagree": 0, "too_close_to_tell": 1}, "on_each_pair's_order": {"agree": 0, "disagree": 0, "too_close_to_tell": 3}, "mean_difference": 0.0367, "mean_absolute_difference_as_percent_of_the_mean_size": 95.5, "mean_absolute_difference_in_changes_between_members_as_percent_of_their_mean_size": null}, "RPBE against rev-vdW-DF2": {"on_each_member's_sign": {"agree": 2, "disagree": 0, "too_close_to_tell": 1}, "on_each_pair's_order": {"agree": 0, "disagree": 0, "too_close_to_tell": 3}, "mean_difference": 0.233, "mean_absolute_difference_as_percent_of_the_mean_size": 354.5, "mean_absolute_difference_in_changes_between_members_as_percent_of_their_mean_size": null}}}, {"quantity": "the barrier, as the rise from the reactants to the highest of them, the top and the products, in eV", "methods_and_checks": ["Plane-wave PAW DFT. rev-vdW-DF2 made the structures and vibrations, from starts that learned potentials proposed, and r²SCAN+rVV10, optB88-vdW and RPBE are single points on those structures. optB88-vdW is close kin to rev-vdW-DF2, so their agreement shows little, and RPBE has no dispersion, so it binds large fragments too weakly. A star marks what is adsorbed. Each fragment is alone in its cell on a clean face, where a film that grows is crowded and rough. Energies are electronic, with no zero-point energy unless they say so. Against 15 barriers of small molecules on Ru, Rh, Ir and NiAl, derived from measurements (three are those of functionals that match molecular beams, one of them RPBE), the mean absolute error was 0.41 eV (46% of the mean size) in rev-vdW-DF2, 0.50 (55%) in r²SCAN+rVV10, 0.35 (39%) in optB88-vdW and 0.16 (18%) in RPBE. On average rev-vdW-DF2 put the 7 from the gas 0.56 eV (77%) too low, the 5 splittings on the surface 0.29 eV (31%) too low and the 3 recombinations 0.28 eV (22%) too high. In rev-vdW-DF2, 29 differences between them of over 0.2 eV (0.87 on average) were 58% off, and 86% had the right sign. So rev-vdW-DF2 missed our pass mark (0.2 eV and 25%, with differences under 50% off and 85% right in sign). RPBE met it. Trends between faces are barely tested. No measured case had a halogen, a precursor or a large ligand, or was on Mo or a silicide. In all 26 whole reactions that were checked against tabulated enthalpies (of metal halides, carbonyls and RuO₄), all four methods put the way from the gaseous precursor to the film too far uphill, by a mean 1.6 to 1.9 eV a molecule (47% to 57% of the mean size). Their spread doesn't show this error, and how it's shared among the steps is unknown."], "members": [{"member": "Ru(0001)", "rev-vdW-DF2": 0.52, "r²SCAN+rVV10": 0.51, "RPBE": 0.91}, {"member": "Ru(10-11)", "r²SCAN+rVV10": 0.55, "optB88-vdW": 0.55, "RPBE": 0.85}, {"member": "Ru(10-15)", "rev-vdW-DF2": 0.49, "r²SCAN+rVV10": 0.58, "optB88-vdW": 0.39, "RPBE": 0.41}]}]}